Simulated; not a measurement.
{"formula": "Cs2RbHoCl6", "space_group": "P2_1/c", "property": "relaxed structure and formation energy", "method": {"name": "r²SCAN+rVV10", "program": "our DFT code"}, "notes": ["A learned potential took the relaxation's first steps, and DFT finished it. No distortion of lower symmetry was looked for, except any that an order of spins or orbitals brings, so the crystal may be unstable against one.", "The hull is built from a list of measured and predicted phases of these elements, in the same method. Most of those were relaxed by a learned potential and then loosely by DFT, which in a few left the potential's cell as it was.", "A label such as Cl1 counts that element's sites, in the structure's order.", "The formation energy is relative to bcc Cs, bcc Rb, hcp Ho (taken without spin, though weak 5d moments would lower that metal by about 20 meV per atom in r²SCAN with 4f frozen) and Cl₂ molecules.", "Ho is calculated as trivalent, with its 4f electrons held in the core, so their moment and levels are left out. Its PAW file is pslibrary's, regenerated with an added f projector that was set by agreement with VASP.", "Holding 4f in the core leaves false steps in formation energy from one lanthanide to the next. The energy above the hull mostly cancels these steps. A frozen 4f shell overstates the lanthanides' contraction. In our r²SCAN tests against measured cells, insulators' volumes were typically 2% too large with Pr or Nd and 1 to 2% too small with Dy to Tm, against 0.5% too large with Y, La or Lu.", "The gap in r²SCAN+rVV10 is usually too narrow, but the 4f levels that are left out, above all Pr's and Tb's, can really lie inside a wide gap, and make the real one narrower still."], "structure": {"cell": {"a": 7.666, "b": 8.142, "c": 13.561, "beta": 124.06}, "sites": [["Cs", "4e", 0.2306, 0.0633, 0.7512], ["Rb", "2a", 0, 0, 0], ["Ho", "2d", 0.5, 0, 0.5], ["Cl", "4e", 0.1814, 0.173, 0.4643], ["Cl", "4e", 0.2886, 0.7269, 0.4598], ["Cl", "4e", 0.3482, 0.0188, 0.2733]], "relaxed_in": "r²SCAN+rVV10", "before_relaxation": {"source": "a calculated one from the Alexandria database", "space_group": "P2_1/c", "cell": {"a": 7.987, "b": 8.278, "c": 13.933, "beta": 124.96}, "sites": [["Cs", "4e", 0.2326, 0.0568, 0.7491], ["Rb", "2a", 0, 0, 0], ["Ho", "2d", 0.5, 0, 0.5], ["Cl", "4e", 0.1928, 0.1805, 0.4598], ["Cl", "4e", 0.2759, 0.7365, 0.4518], ["Cl", "4e", 0.362, 0.0273, 0.2772]]}}, "values": {"formation_energy_eV_per_atom": -2.542, "energy_above_hull_meV_per_atom": 15, "band_gap_eV": 6.0, "gap_is_direct": false, "least_direct_gap_eV": 6.06, "density_g_per_cm3": 3.45, "volume_Å3_per_atom": 35.06, "magnetic_order_without_4f_moments": "none", "dimensions_of_bonding": 3, "is_polar": false, "nearest_neighbours_Å": {"Ho–Cl": 2.61, "Rb–Cl": 3.13, "Cs–Cl": 3.45}, "neighbours": {"Cs": "8 Cl at 3.45 to 3.81 Å [1 more Cl at 4.31 Å]", "Rb": "6 Cl (2 at 3.13 and 4 at 3.16 Å) [RbCl₆ octahedron, angles 87 to 93°]", "Ho": "6 Cl (2 at 2.61 and 4 at 2.62 Å) [HoCl₆ octahedron]", "Cl1": "1 Ho at 2.62 Å, 1 Rb at 3.16 Å and 3 Cs (1 at 3.45, 1 at 3.79 and 1 at 3.80 Å)", "Cl2": "1 Ho at 2.62 Å, 1 Rb at 3.16 Å and 3 Cs (1 at 3.52, 1 at 3.77 and 1 at 3.81 Å)", "Cl3": "1 Ho at 2.61 Å, 1 Rb at 3.13 Å and 2 Cs at 3.49 Å"}, "lowest_mixture_of_other_formulas": [{"formula": "Cs3HoCl6", "space_group": "Pbcm", "share_of_atoms": 0.667, "formation_energy_eV_per_atom": -2.571, "structure_is_from": "the Materials Project"}, {"formula": "Rb3HoCl6", "space_group": "C2/c", "share_of_atoms": 0.333, "formation_energy_eV_per_atom": -2.528, "structure_is_from": "the Materials Project"}], "energy_above_that_mixture_meV_per_atom": 15}, "notes_on_the_results": {"notes": ["Another structure of this formula, one built by analogy with a form of Cs₂RbTbCl₆, in space group Fm-3m, lies 22 meV per atom above the crystal.", "No moments survive from a start with parallel spins.", "The band gap is indirect, from the zone-boundary point k = (0, 0.5, 0.5) to Γ. The least direct gap lies at Γ. Here k is in the reciprocal axes of the conventional cell."], "on_the_method": {"known_error": "On compounds with a large volume per atom in our tests, it missed measured formation enthalpies by 0.06 eV per atom and volumes by 1.7% on average. Its competing phases and elements may have used any of our builds. Put on one zero, their energies agreed within 0.13 meV per atom in nine of ten, but about one magnetic run in fifty ended in another state."}}, "run_times": {"relaxation_and_ground_state": ["The learned potential PET-OMat, first guess at the structure, which DFT may not use (20 atoms): 7 s on 4 vCPUs (Intel Xeon).", "Our DFT code, r²SCAN+rVV10 single point (20 atoms, 18 k-points, spin-polarised): 7 s on 16 vCPUs (AMD EPYC).", "Our DFT code, r²SCAN+rVV10 relaxation, 2 runs (20 atoms): 10 s (18 k-points, 6 steps) and 20 s (60 k-points, 2 steps) on 16 vCPUs.", "Our DFT code, r²SCAN+rVV10 single point with band energies, 2 runs (20 atoms, 18 k-points): 15 s (bands at 26 k-points) and 21 s (bands at 46 k-points) on 16 vCPUs (Intel Xeon).", "Together these used 20 vCPU-minutes."]}}